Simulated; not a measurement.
{"material": "amorphous Ta₇₀Nb₁₈Bi₁₂ oxide", "family": "optical oxide films and glasses", "design": {"base": "Ta", "second": "Nb", "second_percent": 18, "third": "Bi", "third_percent": 12, "fourth": null, "fourth_percent": 0}, "nominal_atomic_percent": {"Bi": 3.55, "Nb": 5.33, "O": 70.41, "Ta": 20.71}, "method": "One cell of this glass, which learned potentials quenched from the melt and DFT then relaxed. One cell's values scatter about the glass's. Springs kept the hot anions from pairing. So fast a quench leaves more disorder than a real glass has, and the composition may really crystallise or unmix. VASP then calculated the cells in r²SCAN+rVV10 at one k-point, without spin. A cell counts as relaxed if no force is over 0.15 eV/Å. A learned potential proposes how the ions follow a strain or a field, and directions in which it slides are pinned. That can leave one cell's modulus a fifth too high. The moduli are Voigt's averages, an upper bound. Neighbours are counted within 1.32 times the cation's usual distance to its three nearest anions, and their means are over the cations. The mean bond length averages each kind of bond's median. The formation energy is from the elements' crystals and molecules, whose runs had their own cutoff and k-meshes, with no correction. The electrons' responses are plain r²SCAN's. The spectrum is of independent electrons on a finer mesh, with the empty bands raised by HSE06's shift. Tauc's line is fitted where α is 30,000 to 200,000 per cm, and no gap is given where it ends well below the cells' lowest transitions. The index is at 633 nm, from ε∞ in a finite field, with that spectrum's dispersion.", "check_against_measurements": {"summary": "Against measurements on dense films and bulk glasses of oxides and oxynitrides, this method's mean error, and its root-mean-square error in a change, were: density 1% low and 5% (45 cases); Young's modulus 18% low and 21% (29 cases); index 1% high and 3% (34 cases); dielectric constant κ 3% low and 37% (76 cases); Tauc gap 13% low and 23% (31 cases, and 1 with no value). Over amorphous materials of all sorts, they were 1% high and 2% for 50 bond lengths, and 1% high and 13% for 53 coordination numbers. No formation energy or thermal conductivity was compared.", "properties": {"density": {"bar": "met", "least_change_taken_as_resolved": "12%"}, "Young's modulus": {"bar": "missed, with an error in a change of 21% (23% among films), against a bar of 11% and 64% for predicting no change", "least_change_taken_as_resolved": "26%"}, "refractive index": {"bar": "missed, with an error in a change of 4.1% among films, against a bar of 3.5% and 19% for predicting no change", "least_change_taken_as_resolved": "7%"}, "dielectric constant κ": {"bar": "missed, with an error in a change of 37% (45% among films), against a bar of 15% and 90% for predicting no change", "least_change_taken_as_resolved": "57%"}, "Tauc gap": {"bar": "missed, with an error in a change of 23%, against a bar of 9% and 39% for predicting no change", "least_change_taken_as_resolved": "26%"}, "mean bond length": {"bar": "missed, with an error in a change of 2.7% among films, against a bar of 2% and 22% for predicting no change", "least_change_taken_as_resolved": "4%"}, "mean coordination number": {"bar": "missed, with an error in a change of 13% (15% among films), against a bar of 10% and 69% for predicting no change", "least_change_taken_as_resolved": "17%"}}}, "atoms_in_the_cell": {"Bi": 3, "Nb": 6, "O": 72, "Ta": 21}, "density_g_per_cm3": 6.924, "youngs_modulus_gpa": 79.954, "mean_coordination": 5.633, "mean_bond_length_angstrom": 1.992, "formation_energy_ev_per_atom": -2.872, "static_dielectric_constant": 20.047, "refractive_index": 2.138, "tauc_gap_ev": 4.427, "bulk_modulus_gpa": 51.67, "shear_modulus_gpa": 32.185, "electronic_dielectric_constant": 4.364, "hse06_gap_between_levels_at_gamma_ev": 4.321, "failures": [], "structure_from_the_learned_potential": {"cubic_cell_side_angstrom": 11.54, "positions_angstrom": {"Bi": [[2.309, 2.167, 6.254], [5.887, 1.909, 1.193], [10.168, 8.705, 5.452]], "Nb": [[0.156, 8.183, 11.48], [7.612, 5.805, 4.961], [4.998, 4.776, 7.167], [7.995, 5.35, 9.691], [9.211, 3.281, 1.392], [6.44, 5.753, 1.535]], "O": [[2.412, 3.458, 4.364], [8.059, 7.16, 1.543], [10.305, 9.086, 1.029], [0.011, 10.404, 10.781], [3.372, 3.974, 6.758], [0.932, 4.981, 2.421], [0.801, 6.236, 10.6], [6.495, 5.636, 8.429], [9.573, 0.957, 10.711], [6.082, 9.177, 2.792], [6.072, 0.526, 2.794], [1.371, 9.851, 8.179], [6.542, 6.042, 3.493], [1.775, 8.519, 0.426], [7.964, 1.939, 1.37], [8.845, 9.219, 3.288], [9.818, 5.74, 9.994], [5.373, 11.097, 9.329], [0.628, 8.472, 6.067], [8.044, 7.289, 9.133], [7.729, 9.213, 7.709], [5.056, 6.959, 1.391], [10.555, 0.196, 1.829], [6.914, 5.576, 11.198], [10.13, 7.144, 7.554], [10.878, 3.765, 0.36], [1.414, 6.643, 7.919], [6.843, 10.404, 5.0], [1.878, 6.345, 4.796], [3.429, 0.883, 4.848], [1.229, 1.432, 10.501], [5.717, 4.006, 1.671], [10.367, 1.873, 5.639], [3.056, 8.001, 3.007], [8.698, 4.34, 5.726], [10.188, 2.703, 2.956], [4.155, 1.951, 10.593], [4.622, 9.434, 0.231], [3.043, 8.57, 5.808], [10.676, 11.004, 5.188], [6.949, 1.559, 9.58], [2.132, 3.981, 0.157], [11.014, 6.711, 1.17], [11.403, 8.11, 3.641], [9.187, 6.597, 4.037], [11.13, 4.441, 7.99], [10.241, 9.934, 7.608], [8.054, 10.754, 1.214], [5.396, 9.244, 7.148], [9.721, 1.943, 7.976], [3.254, 1.32, 8.046], [11.045, 8.125, 9.624], [5.758, 8.267, 9.623], [8.354, 0.046, 7.031], [2.831, 10.828, 10.154], [1.722, 10.196, 3.967], [11.372, 4.232, 5.469], [0.874, 1.084, 3.631], [7.306, 7.113, 6.175], [0.259, 0.582, 8.001], [8.361, 4.681, 2.017], [4.654, 6.657, 7.285], [2.8, 1.406, 1.652], [8.501, 3.894, 8.429], [8.985, 9.831, 10.272], [8.498, 3.573, 10.916], [3.299, 8.455, 8.946], [6.083, 4.628, 5.716], [5.34, 3.272, 8.375], [5.713, 0.748, 7.047], [8.676, 0.386, 3.734], [3.736, 10.543, 2.442]], "Ta": [[10.007, 3.522, 6.716], [9.539, 7.703, 2.437], [0.563, 5.075, 0.572], [4.467, 8.811, 2.007], [1.723, 8.326, 4.343], [1.12, 11.201, 9.495], [4.412, 9.625, 9.946], [6.636, 10.659, 6.787], [4.991, 1.45, 8.691], [7.324, 10.719, 3.115], [6.282, 7.645, 7.944], [1.175, 4.751, 4.271], [10.226, 0.246, 6.911], [2.571, 2.16, 11.509], [11.257, 6.199, 8.712], [2.591, 0.229, 3.354], [10.501, 0.94, 3.624], [2.167, 8.312, 7.435], [9.664, 10.908, 0.321], [9.306, 8.756, 8.815], [8.622, 2.217, 9.599]]}}, "structure_relaxed_by_dft": {"cubic_cell_side_angstrom": 11.374, "positions_angstrom": {"Bi": [[2.189, 1.968, 6.105], [5.795, 1.733, 1.144], [10.115, 8.529, 5.423]], "Nb": [[0.321, 8.266, 11.262], [7.392, 5.765, 4.875], [4.67, 4.797, 7.037], [7.927, 5.146, 9.417], [9.133, 3.189, 1.26], [6.352, 5.61, 1.397]], "O": [[2.52, 3.254, 4.186], [7.945, 7.078, 1.457], [10.3, 9.075, 1.092], [0.262, 10.225, 10.448], [3.068, 3.957, 6.631], [0.893, 4.978, 2.443], [0.881, 6.248, 10.405], [6.248, 5.553, 8.216], [9.281, 0.741, 10.442], [5.912, 8.976, 2.936], [5.921, 0.478, 2.903], [1.785, 9.776, 7.897], [6.397, 5.88, 3.343], [1.948, 8.429, 0.459], [7.887, 1.845, 1.263], [8.722, 9.109, 3.308], [9.695, 5.629, 9.778], [5.499, 10.972, 9.065], [0.805, 8.326, 6.002], [7.945, 7.045, 8.792], [7.52, 9.137, 7.722], [4.994, 6.841, 1.188], [10.386, 0.275, 1.787], [6.868, 5.357, 10.906], [10.06, 7.071, 7.399], [10.847, 3.711, 0.333], [1.539, 6.562, 7.735], [6.799, 10.381, 5.264], [2.048, 6.186, 4.786], [3.381, 0.631, 4.836], [1.149, 1.484, 10.25], [5.632, 3.866, 1.539], [9.945, 1.845, 5.557], [3.018, 7.764, 2.832], [8.562, 4.4, 5.599], [10.058, 2.728, 2.899], [4.024, 1.97, 10.552], [4.829, 9.412, 0.198], [3.183, 8.55, 5.514], [10.39, 10.845, 5.174], [6.592, 1.757, 9.642], [2.18, 4.063, 0.178], [10.868, 6.732, 1.079], [11.247, 7.8, 3.613], [8.959, 6.51, 3.951], [11.018, 4.429, 7.838], [9.998, 9.826, 7.542], [7.808, 10.562, 1.31], [5.079, 9.224, 7.344], [9.911, 2.025, 7.975], [2.992, 1.128, 8.118], [10.95, 8.03, 9.431], [5.799, 8.017, 9.601], [8.112, 0.359, 7.618], [3.002, 10.735, 10.104], [1.515, 9.957, 3.687], [11.307, 4.037, 5.363], [0.827, 1.081, 3.862], [7.053, 7.157, 6.016], [0.386, 0.487, 7.616], [8.267, 4.609, 1.811], [4.317, 6.73, 7.21], [2.533, 1.388, 1.676], [8.239, 3.704, 8.101], [8.85, 9.466, 10.286], [8.57, 3.37, 10.573], [3.234, 8.219, 9.086], [5.802, 4.638, 5.624], [4.94, 3.332, 8.288], [5.512, 0.991, 6.957], [8.482, 0.437, 3.7], [3.639, 10.371, 2.321]], "Ta": [[9.857, 3.514, 6.603], [9.425, 7.6, 2.389], [0.589, 5.117, 0.582], [4.418, 8.65, 1.899], [1.763, 8.127, 4.228], [1.405, 11.118, 9.202], [4.49, 9.446, 9.745], [6.41, 10.685, 7.06], [4.79, 1.523, 8.685], [7.136, 10.508, 3.319], [6.153, 7.521, 7.836], [1.323, 4.602, 4.229], [10.037, 0.287, 6.902], [2.396, 2.205, 0.012], [11.259, 6.16, 8.57], [2.486, 0.156, 3.295], [10.295, 0.967, 3.595], [2.523, 8.134, 7.249], [9.377, 10.706, 0.413], [9.165, 8.557, 8.716], [8.398, 1.974, 9.287]]}}, "run_times": ["melt and quench on the learned potential PET-MAD-S 1.6 (with VASP's single points, to correct its pressure), 6 runs (101 to 102 atoms): 7,052 to 9,235 s each on 4 vCPUs (AMD EPYC).", "r²SCAN+rVV10 relaxation in VASP, 6 runs (101 to 102 atoms): 521 to 1,737 s each on 16 vCPUs (AMD EPYC, Intel Xeon).", "r²SCAN response to a field in VASP, 4 runs (101 to 102 atoms): 2,071 to 2,838 s each on 16 vCPUs (AMD EPYC, Intel Xeon).", "r²SCAN response to a field in VASP (again, by damped steps, as the Born charges had missed their sum rule), 4 runs (101 to 102 atoms): 2,809 to 7,561 s each on 16 vCPUs (AMD EPYC, Intel Xeon).", "r²SCAN+rVV10 force constants in VASP, 4 runs (101 to 102 atoms): 496 to 1,234 s each on 16 vCPUs (AMD EPYC, Intel Xeon).", "r²SCAN+rVV10 elastic constants in VASP, 6 runs (101 to 102 atoms): 986 to 1,469 s each on 16 vCPUs (AMD EPYC, Intel Xeon).", "HSE06 levels in VASP, 4 runs (101 to 102 atoms): 363 to 550 s each on 16 vCPUs (AMD EPYC).", "r²SCAN optical spectrum in VASP, 4 runs (101 to 102 atoms): 606 to 1,057 s each on 16 vCPUs (AMD EPYC, Intel Xeon)."]}